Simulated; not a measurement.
{"formula": "BaMoO4", "space_group": "P2_1/m", "property": "electric field gradients and quadrupole couplings", "method": {"name": "r²SCAN", "program": "dft", "known_error": "In our tests on 74 crystals, 83 quadrupole couplings of various elements lay typically 10% from the measured ones, and within 25% four times in five, though small ones can be far off."}, "notes": ["The gradients are for atoms at rest. Vzz is the tensor's principal value of largest size. A coupling is the size of eQVzz/h, for the isotope's tabulated quadrupole moment Q (Stone, IAEA, INDC(NDS)-0833, 2021). A site's number counts its element's sites in the structure's order.", "The remaining notes are on the crystal's structure and ground state.", "In a wide-gap oxide of Ti, V, Nb, Ta, Mo or W, the gap in r²SCAN is typically 0 to 15% below the measured edge of absorption, by our tests."], "caution": "Some of these results are doubtful; see the notes after them.", "values": {"sites": {"Ba": {"Vzz_1e21_V_per_m2": -10.4, "asymmetry": 0.47, "isotope": "137Ba", "quadrupole_coupling_size_MHz": 59.5, "highest_NQR_line_MHz": 30.8}, "Mo": {"Vzz_1e21_V_per_m2": -10.9, "asymmetry": 0.13, "isotope": "95Mo", "quadrupole_coupling_size_MHz": 5.79, "highest_NQR_line_MHz": 1.73}, "O1": {"Vzz_1e21_V_per_m2": -1.81, "asymmetry": 0.88, "Vzz_axis": "at 89° to its shortest bond (to Mo)", "isotope": "17O", "quadrupole_coupling_size_MHz": 1.12, "highest_NQR_line_MHz": 0.303}, "O2": {"Vzz_1e21_V_per_m2": -2.38, "asymmetry": 0.09, "Vzz_axis": "at 80° to its shortest bond (to Mo)", "isotope": "17O", "quadrupole_coupling_size_MHz": 1.47, "highest_NQR_line_MHz": 0.441}, "O3": {"Vzz_1e21_V_per_m2": 2.03, "asymmetry": 0.59, "Vzz_axis": "at 17° to its shortest bond (to Mo)", "isotope": "17O", "quadrupole_coupling_size_MHz": 1.26, "highest_NQR_line_MHz": 0.356}}}, "measured": ["Measured on BaMoO4 (I41/a): quadrupole coupling 1.68 MHz (for Mo, for ⁹⁵Mo)."], "structure": {"cell": {"a": 4.746, "b": 5.871, "c": 7.492, "beta": 98.77}, "sites": [["Ba", "2e", 0.1579, 0.25, 0.3157], ["Mo", "2e", 0.4341, 0.25, 0.789], ["O", "2e", 0.3615, 0.25, 0.012], ["O", "2e", 0.8044, 0.25, 0.7893], ["O", "4f", 0.3055, 0.0088, 0.6559]], "relaxed_in": "r²SCAN", "starting_structure": "a calculated one from the Alexandria database"}, "ground_state": {"method": "r²SCAN", "program": "dft", "energy_above_hull_meV_per_atom": 55, "magnetic_order": "none"}, "notes_on_the_results": {"notes": ["By Löwdin's projections, O1's p orbital along the axis of Vzz holds 1.65 electrons, and the two across it 1.58 each on average; O2's p orbital along the axis of Vzz holds 1.65 electrons, and the two across it 1.57 each on average; O3's p orbital along the axis of Vzz holds 1.55 electrons, and the two across it 1.64 each on average. These counts move charge from anions to cations, so they compare only between sites with like neighbours, and to about 0.03 electron. In our tests an imbalance of under 0.2 electron followed the gradient poorly.", "Where the asymmetry is near 1, Vzz's sign and axis say little.", "The remaining notes are on the crystal's structure and ground state.", "The crystal lies 55 meV per atom above another structure of this formula, a measured one (COD 2300459) in space group I4_1/a."]}, "run_times": {"this_property": ["r²SCAN single point with electric field gradients (12 atoms, 200 k-points): 18 s on 4 vCPUs (AMD EPYC).", "r²SCAN single point (12 atoms, 200 k-points): 23 s on 4 vCPUs (AMD EPYC).", "Together these used 2.7 vCPU-minutes."]}}